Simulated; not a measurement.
{"formula": "LiIO3", "space_group": "P6_3", "property": "an insulator's onset of absorption, refractive index and limiting solar efficiency", "method": {"name": "an absorption spectrum, starting from the crystal as relaxed in r²SCAN", "program": "dft", "settings": {"gap": "own", "wavelength": 589, "thickness": 500}, "run_in": "r²SCAN", "by_quantity": ["optical gap: r²SCAN with independent particles and r²SCAN's gap, where absorption reaches 1 per μm; by direct transitions alone, 0.12 eV above the indirect gap", "birefringence: r²SCAN with independent particles and r²SCAN's gap, at 589 nm; in size", "birefringence: r²SCAN with independent particles and r²SCAN's gap, at long wavelengths; in size", "electronic permittivity: r²SCAN with independent particles and r²SCAN's gap; a mean over directions", "refractive index: r²SCAN with independent particles and r²SCAN's gap, at 589 nm; a mean over directions", "refractive index: r²SCAN with independent particles and r²SCAN's gap, at long wavelengths; a mean over directions"], "in_general": "Direct transitions are summed as independent particles, usually on r²SCAN's bands, and all are moved by one shift, to the chosen method's least direct gap. Excitons, local fields, phonons and spin–orbit coupling are left out. Abbe numbers are typically a quarter too high, and absorption near the edge is often only half the measured. The DFT code gives the shifted dielectric function and the gap's transitions, from few k-points, since it interpolates by k·p theory. Our own scripts work out the absorption, indices, Kane energy and a film's limiting efficiency under NREL's ASTM G173 spectrum."}, "notes": ["Local fields, which are strong in a molecule or a molecular ion, would lower the index most along its bonds, and can halve the birefringence. If p, d or f levels of I form a band edge, spin–orbit coupling mixes them, which can brighten a weak or forbidden transition, though not one that parity forbids, and can shrink the spread between polarisations."], "structure": {"cell": {"a": 5.476, "c": 5.144}, "sites": [["Li", "2a", 0, 0, 0], ["I", "2b", "1/3", "2/3", 0.0727], ["O", "6c", 0.0956, 0.7552, 0.2385]], "relaxed_in": "r²SCAN", "starting_structure": "a measured one from the Crystallography Open Database"}, "values": {"photon_energy_at_which_absorption_reaches_1_per_μm_in_eV": "4.38 (by direct transitions alone, 0.12 eV above the indirect gap)", "height_of_the_onset_of_absorption_above_the_band_gap_in_eV": 0.12, "Kane_energy_of_the_transition_across_the_least_direct_gap_in_eV": 0.69, "spread_of_the_onset_of_absorption_between_polarisations_in_eV": 0.11, "absorption_coefficient_at_589_nm_in_per_μm": 0, "limiting_solar_efficiency_of_a_film_500_nm_thick_in_%": 0, "refractive_index_at_589_nm": 2.06, "refractive_index_at_589_nm_if_that_lies_below_the_direct_gap": 2.06, "long-wave_refractive_index_by_independent_particles": 2.0, "electronic_permittivity_by_independent_particles": 3.99, "birefringence_at_589_nm": 0.264, "birefringence_at_589_nm_if_that_lies_below_the_direct_gap": 0.264, "long-wave_birefringence_by_independent_particles": 0.235, "Abbe_number": 20.7}, "notes_on_the_results": {"notes": ["Optical spectrum by independent particles, in the DFT code with r²SCAN, without excitons, local fields, phonons or spin–orbit coupling. The least direct gap is the same as in r²SCAN, 4.38 eV. The band gap in r²SCAN is 4.27 eV, and without phonons nothing is absorbed between the two.", "The transition across r²SCAN's least direct gap, at a point near k = (0.33, 0.33, 0.06), is weak: its Kane energy 2|p|²/m is 0.69 eV, as a mean over polarisations (1.0 across c and 0.00 along c). The first one at that point whose mean Kane energy is 1 eV or more lies 0.64 eV higher.", "Averaged over polarisations, absorption reaches 1 per μm (10⁴ cm⁻¹) at 4.38 eV, which is 0.12 eV above the band gap of 4.27 eV, and 10 per μm at 4.55 eV. At 589 nm (2.10 eV) there is none.", "Some polarisation reaches 1 per μm at 4.38 eV, and at 4.49 eV all of them do, a spread of 0.11 eV. By axis, it is first reached at 4.38 eV across c and 4.49 eV along c.", "Up to 11 eV, the mean ε₂ has peaks of 3.2 at 4.7 eV, 5.2 at 6.0 eV, 5.2 at 6.8 eV and 2.2 at 9.0 eV.", "With the ions held, the mean permittivity is 3.99 in the static limit, for a long-wave index of 2.00 and a birefringence of 0.235. At 589 nm the mean refractive index is 2.06 (2.15 across c and 1.88 along c), with a birefringence of 0.264. The mean index rises by 0.0514 from 656 to 486 nm, for an Abbe number of 20.7.", "So wide a gap takes little sunlight: a film 500 nm thick would have a limiting efficiency of 0.0%."]}, "run_times": {"this_calculation": ["r²SCAN single point with independent-particle optics, 2 runs (10 atoms, 150 k-points): 10 s (1 k-point for the optics, 18 empty bands) and 4.6 min (30 empty bands) on 4 vCPUs (Intel Xeon)."]}}